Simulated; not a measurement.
{"formula": "Li4V5O10", "space_group": "P1", "property": "orbital make-up of the electronic states", "method": {"name": "r²SCAN+U (U = 1 eV on V), with Löwdin's projections of the states", "program": "our DFT code", "known_error": "In our tests on eleven compounds of Cr to Ni, VASP's U, which acts on other orbitals than our DFT code's, gave the d states 1 to 9 points more of the valence edge, in one made the lowest empty state another band's, and moved the d states' centre up by up to 0.4 eV and the anion's p down by up to 0.6 in the five where those were compared, while another choice of orbitals often changes a share by 10 to 60% of itself."}, "notes": ["Our DFT code projects the states on free atoms' orbitals, made orthogonal by Löwdin's method, and our own script averages over energy, so counts and shares are approximate.", "A shell's centre is the mean energy of the middle 80% of its filled states, over all its element's atoms, and its marks are the means around their 10% and 90% points. Its count includes its share of the bonds, so a formally empty shell has one too.", "What a shell has below the lowest energy that is counted, as in the 2s bands of N, O and F, is left out, so its count can be short.", "Energies are from the valence-band top, and states are counted down to −12 eV. A shell may have gaps between its marks, so its centre is a mean and needn't be a level. Weight in a distant band can pull a mark far out, and the centre too.", "The U lowers the filled states of the shell that it acts on and raises the empty ones, so these figures depend on its size.", "The shares of the highest filled and the lowest empty state are means over any states that are degenerate with them. Those within 0.3 eV can differ, since a flatter band nearby can outweigh that state.", "The rest of the states lies in shells that aren't named, such as most elements' outer s, or in no orbital, as between the atoms. Most metals' empty p shells aren't projected on, so their neighbours' counts and shares take in part of that weight.", "The remaining notes are on the crystal's structure and ground state.", "In our tests on oxides, the gap in r²SCAN with a U missed measured ones by 0.5 eV on average, and was about as often too wide as too narrow.", "r²SCAN+U can choose the wrong magnetic order, or give one to a crystal that really has none."], "caution": "The crystal's structure or ground state is in some doubt; see the notes after the results.", "values": {"filled_shells": {"V 3d": {"electrons_per_atom": 3.1, "centre_eV": -2.85, "lower_mark_eV": -6.1, "upper_mark_eV": -0.1}, "O 2p": {"electrons_per_atom": 5.1, "centre_eV": -4.43, "lower_mark_eV": -6.2, "upper_mark_eV": -2.7}}, "shares_within_0.3_eV_of_the_valence_band_top_percent": {"V 3d": 78, "O 2p": 20, "the rest": 2}, "shares_within_0.3_eV_of_the_conduction_band_bottom_percent": {"V 3d": 79, "O 2p": 19, "the rest": 2}, "shares_of_the_highest_filled_state_percent": {"V 3d": 77, "O 2p": 21, "the rest": 2}, "shares_of_the_lowest_empty_state_percent": {"V 3d": 78, "O 2p": 20, "the rest": 2}}, "structure": {"cell": {"a": 5.048, "b": 5.13, "c": 7.659, "alpha": 71.52, "beta": 72.23, "gamma": 80.99}, "sites": [["Li", "1a", 0, 0, 0], ["Li", "1a", 0.0053, 0.8392, 0.3788], ["Li", "1a", 0.004, 0.3774, 0.2066], ["Li", "1a", 0.4873, 0.1007, 0.2969], ["V", "1a", 0.0141, 0.6133, 0.778], ["V", "1a", 0.4982, 0.7006, 0.1024], ["V", "1a", 0.5157, 0.93, 0.6728], ["V", "1a", 0.5106, 0.3003, 0.8929], ["V", "1a", 0.5313, 0.5101, 0.4718], ["O", "1a", 0.2726, 0.8227, 0.5453], ["O", "1a", 0.2721, 0.6655, 0.9225], ["O", "1a", 0.2854, 0.4843, 0.3057], ["O", "1a", 0.2881, 0.0534, 0.1213], ["O", "1a", 0.2911, 0.2832, 0.7269], ["O", "1a", 0.7243, 0.1615, 0.4412], ["O", "1a", 0.73, 0.9336, 0.8546], ["O", "1a", 0.7464, 0.5717, 0.6473], ["O", "1a", 0.7449, 0.7457, 0.2405], ["O", "1a", 0.7637, 0.3881, 0.0189]], "relaxed_in": "r²SCAN+U (U = 1 eV on V)", "starting_structure": "a calculated one from the Materials Project"}, "ground_state": {"method": "r²SCAN+U", "program": "our DFT code", "energy_above_hull_meV_per_atom": 42, "magnetic_order": "antiferromagnetic"}, "notes_on_the_results": {"notes": ["The remaining notes are on the crystal's structure and ground state.", "The electrons with a U may settle in several states, and this is the lowest that a search found in this cell."]}, "run_times": {"this_property": ["Our DFT code, r²SCAN+U single point with density of states (38 atoms, 90 k-points, 576-point k-mesh for the density of states, spin-polarised): 17 min on 16 vCPUs (Intel Xeon)."]}}